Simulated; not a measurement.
{"material": "amorphous Ga₀.₇Ta₀.₃O₁.₈ on GaN", "family": "amorphous insulators on GaN and silicon carbide", "design": {"channel": "GaN", "host": "Ga", "guest": "Ta", "share": 0.3, "nitrogen": 0}, "what": "one cell of amorphous Ga₀.₇Ta₀.₃O₁.₈", "formula": "Ga28Ta12O72", "method": "Quenched from the melt with the learned potential PET-MAD, which also gave the vibrations, and relaxed with its cell in r²SCAN (our DFT code). The gap with vibrations is from one snapshot, so its difference from the gap at rest is noisy. A gap is at Γ. It passes over one filled level for every 20 anions, and up to as many empty ones that are spread over fewer than ten atoms. The optical permittivity is from r²SCAN in VASP.", "check_against_measurements": {"summary": "Barriers for holes were compared with 18 photoemission values from three groups, mostly of simple oxides on GaN. A change of insulator within one group's values was 0.63 eV off, against 1.03 eV for predicting no change, but among the metal oxides alone it was hardly better than predicting no change. Barriers for electrons failed the same check (1.6 eV off, no better than no change), and oxynitrides, the interface's own dipole and the other properties are unchecked.", "properties": {"barrier for holes": {"bar": "missed, with an error in a change of 0.63 eV, where 0.5 was allowed and predicting no change gives 1.03", "least_change_taken_as_resolved": "0.65 eV"}}, "failed": {"barrier for electrons": "an error in a change of 1.63 eV, against a bar of 0.50 and 1.60 for predicting no change"}}, "caveats": ["The hybrid's gaps of these glasses can miss those of real films by about 2 eV either way. Silica's is 9.9 eV against a measured 8.9 (Afanas'ev and Stesmans, 2000), and MgO's barriers on GaN are 2.3 eV for holes and 0.1 for electrons, against a measured 1.2 and 2.8 (Supardan and colleagues, 2019)."], "caution": "Some of these results are doubtful; see the notes after them.", "quench_ps": 13.8, "partly_crystallised": false, "density_g_cm3": 5.689, "optical_permittivity_zz": 3.429, "gap_ev": {"r2scan": 3.473, "hse06": 4.634, "dielectric_dependent_pbe0": 5.807, "dielectric_dependent_pbe0_with_vibrations": 5.559}, "cations": {"Ga": {"anions_around": 4.429, "median_bond_angstrom": 1.883}, "Ta": {"anions_around": 5.833, "median_bond_angstrom": 1.988}}, "largest_force_left_ev_angstrom": 0.034, "structure_from_learned_potential": {"lattice_angstrom": [[11.532, 0.0, 0.0], [0.0, 11.532, 0.0], [0.0, 0.0, 11.532]], "sites_fractional": [["O", 0.3366, 0.1972, 0.2259], ["O", 0.068, 0.0145, 0.3239], ["O", 0.6885, 0.5143, 0.1783], ["Ga", 0.897, 0.0578, 0.3559], ["O", 0.0184, 0.0375, 0.9359], ["Ta", 0.8463, 0.5413, 0.2312], ["Ga", 0.1751, 0.9363, 0.2243], ["O", 0.5668, 0.9094, 0.4047], ["Ta", 0.3916, 0.4288, 0.6095], ["O", 0.7509, 0.0045, 0.9686], ["O", 0.2094, 0.8624, 0.0601], ["O", 0.5336, 0.3887, 0.9665], ["O", 0.2902, 0.9815, 0.4913], ["O", 0.5359, 0.1157, 0.0872], ["O", 0.8846, 0.0899, 0.784], ["Ta", 0.48, 0.4758, 0.8478], ["Ga", 0.5612, 0.6398, 0.1575], ["Ta", 0.6983, 0.0962, 0.1058], ["O", 0.4021, 0.581, 0.672], ["Ta", 0.2288, 0.2375, 0.1153], ["O", 0.9656, 0.8397, 0.0194], ["Ga", 0.1133, 0.528, 0.6448], ["Ga", 0.6517, 0.8588, 0.9987], ["Ga", 0.6766, 0.8533, 0.2945], ["O", 0.9922, 0.531, 0.5541], ["O", 0.6909, 0.2047, 0.6893], ["O", 0.5834, 0.5958, 0.8477], ["O", 0.8025, 0.9487, 0.6374], ["Ga", 0.1587, 0.994, 0.981], ["O", 0.4127, 0.7103, 0.0876], ["O", 0.1004, 0.2285, 0.7632], ["O", 0.3543, 0.121, 0.661], ["Ga", 0.9394, 0.2405, 0.1798], ["O", 0.7037, 0.2702, 0.0649], ["O", 0.6645, 0.3239, 0.477], ["O", 0.9397, 0.265, 0.9866], ["Ta", 0.9475, 0.8787, 0.6164], ["O", 0.2243, 0.4212, 0.582], ["Ga", 0.2051, 0.6176, 0.8478], ["O", 0.8776, 0.6619, 0.3571], ["O", 0.4725, 0.5098, 0.156], ["Ga", 0.6839, 0.3549, 0.6388], ["O", 0.3113, 0.7409, 0.8651], ["O", 0.6519, 0.1076, 0.2692], ["O", 0.6813, 0.6467, 0.5029], ["Ta", 0.8349, 0.586, 0.5263], ["Ga", 0.9593, 0.8008, 0.3495], ["Ga", 0.6178, 0.0608, 0.4197], ["Ga", 0.5309, 0.3645, 0.401], ["O", 0.4037, 0.7405, 0.4775], ["O", 0.3257, 0.9058, 0.2632], ["O", 0.867, 0.3857, 0.1661], ["Ta", 0.3615, 0.8244, 0.9876], ["O", 0.5427, 0.406, 0.6955], ["Ga", 0.5892, 0.3892, 0.121], ["Ga", 0.3337, 0.5518, 0.0869], ["O", 0.9602, 0.0401, 0.5222], ["O", 0.1638, 0.4522, 0.3684], ["O", 0.2656, 0.4053, 0.1263], ["O", 0.8336, 0.4627, 0.3895], ["O", 0.8729, 0.6691, 0.1239], ["O", 0.1999, 0.6173, 0.1474], ["O", 0.1883, 0.6679, 0.6813], ["O", 0.0667, 0.8026, 0.2289], ["Ga", 0.3331, 0.7178, 0.6265], ["Ga", 0.1206, 0.0165, 0.4777], ["O", 0.0127, 0.543, 0.1865], ["O", 0.9764, 0.8544, 0.778], ["O", 0.0444, 0.8387, 0.479], ["O", 0.0904, 0.2916, 0.1878], ["O", 0.7664, 0.7933, 0.89], ["Ta", 0.8211, 0.1243, 0.634], ["O", 0.1261, 0.9681, 0.647], ["Ga", 0.5393, 0.6552, 0.4436], ["O", 0.9199, 0.222, 0.3449], ["Ta", 0.2776, 0.9866, 0.7047], ["O", 0.2726, 0.9832, 0.8707], ["O", 0.8294, 0.9013, 0.3392], ["Ta", 0.8922, 0.9164, 0.9039], ["O", 0.5427, 0.3133, 0.2548], ["O", 0.2439, 0.2471, 0.955], ["O", 0.7781, 0.4794, 0.6361], ["O", 0.5027, 0.8931, 0.9524], ["Ga", 0.8222, 0.3688, 0.0052], ["O", 0.8861, 0.2651, 0.5785], ["O", 0.6478, 0.7037, 0.0459], ["Ga", 0.2044, 0.3289, 0.8211], ["O", 0.8805, 0.7316, 0.5962], ["Ga", 0.9914, 0.1811, 0.8624], ["O", 0.6711, 0.9191, 0.1496], ["O", 0.7569, 0.1005, 0.471], ["O", 0.478, 0.504, 0.462], ["O", 0.1908, 0.1808, 0.4741], ["O", 0.4706, 0.1168, 0.3996], ["Ga", 0.1697, 0.3311, 0.4551], ["Ga", 0.1474, 0.4672, 0.2163], ["Ga", 0.4888, 0.1583, 0.2349], ["Ga", 0.8245, 0.3081, 0.4361], ["O", 0.087, 0.6563, 0.9481], ["Ga", 0.3489, 0.1437, 0.5009], ["O", 0.4063, 0.3043, 0.4948], ["O", 0.1747, 0.0736, 0.1175], ["O", 0.8601, 0.1004, 0.174], ["O", 0.5894, 0.7135, 0.2954], ["O", 0.8, 0.4988, 0.9264], ["Ta", 0.043, 0.693, 0.0978], ["Ga", 0.3944, 0.889, 0.402], ["O", 0.3378, 0.5306, 0.9236], ["O", 0.3718, 0.8609, 0.6782], ["Ga", 0.7244, 0.6344, 0.9225], ["O", 0.3516, 0.3663, 0.7621], ["O", 0.1362, 0.4765, 0.7974]]}, "structure_after_r2scan": {"lattice_angstrom": [[11.304, -0.156, 0.2], [-0.156, 11.451, 0.262], [0.2, 0.262, 11.908]], "sites_fractional": [["O", 0.3305, 0.1848, 0.2126], ["O", 0.0639, 0.0209, 0.3383], ["O", 0.6943, 0.5194, 0.184], ["Ga", 0.8941, 0.0485, 0.3864], ["O", 0.0194, 0.0533, 0.9243], ["Ta", 0.8542, 0.5465, 0.234], ["Ga", 0.1699, 0.9479, 0.2373], ["O", 0.5576, 0.9143, 0.3919], ["Ta", 0.3976, 0.4359, 0.6127], ["O", 0.751, 0.0117, 0.9668], ["O", 0.2055, 0.8378, 0.0608], ["O", 0.5334, 0.3894, 0.9681], ["O", 0.2914, 0.9787, 0.4823], ["O", 0.5376, 0.1282, 0.0882], ["O", 0.882, 0.0842, 0.7789], ["Ta", 0.4827, 0.4716, 0.8487], ["Ga", 0.5678, 0.6405, 0.1619], ["Ta", 0.7028, 0.1023, 0.1001], ["O", 0.4087, 0.5878, 0.6619], ["Ta", 0.2203, 0.2312, 0.1108], ["O", 0.9856, 0.8584, 0.0104], ["Ga", 0.1097, 0.53, 0.6492], ["Ga", 0.6498, 0.8684, 0.9996], ["Ga", 0.6735, 0.8597, 0.29], ["O", 0.9967, 0.532, 0.5512], ["O", 0.6719, 0.1832, 0.6903], ["O", 0.5846, 0.5995, 0.8439], ["O", 0.7958, 0.9301, 0.6512], ["Ga", 0.1312, 0.9691, 0.9934], ["O", 0.4166, 0.7097, 0.0751], ["O", 0.1129, 0.2285, 0.7484], ["O", 0.3551, 0.1143, 0.6609], ["Ga", 0.9305, 0.2496, 0.196], ["O", 0.7081, 0.284, 0.063], ["O", 0.653, 0.3073, 0.4787], ["O", 0.9504, 0.2966, 0.9428], ["Ta", 0.9444, 0.8649, 0.6249], ["O", 0.2268, 0.433, 0.5875], ["Ga", 0.2017, 0.6154, 0.8491], ["O", 0.8784, 0.6615, 0.3615], ["O", 0.4773, 0.5094, 0.1482], ["Ga", 0.6747, 0.335, 0.6347], ["O", 0.3159, 0.7365, 0.8613], ["O", 0.6588, 0.1111, 0.2631], ["O", 0.6833, 0.6486, 0.503], ["Ta", 0.8359, 0.5807, 0.5233], ["Ga", 0.9598, 0.8033, 0.3537], ["Ga", 0.6135, 0.0657, 0.4088], ["Ga", 0.5223, 0.3548, 0.4006], ["O", 0.4019, 0.7402, 0.4774], ["O", 0.3207, 0.9078, 0.2619], ["O", 0.8776, 0.3964, 0.1573], ["Ta", 0.3593, 0.823, 0.9778], ["O", 0.5454, 0.4053, 0.697], ["Ga", 0.596, 0.3939, 0.1192], ["Ga", 0.3416, 0.5488, 0.0767], ["O", 0.9556, 0.0324, 0.5349], ["O", 0.1979, 0.4422, 0.363], ["O", 0.2657, 0.3997, 0.1184], ["O", 0.8365, 0.4578, 0.3885], ["O", 0.891, 0.6785, 0.1342], ["O", 0.2142, 0.6146, 0.1512], ["O", 0.1856, 0.6711, 0.6851], ["O", 0.0679, 0.812, 0.2343], ["Ga", 0.3328, 0.7243, 0.6256], ["Ga", 0.1224, 0.0154, 0.4852], ["O", 0.0265, 0.5481, 0.208], ["O", 0.9782, 0.8516, 0.7809], ["O", 0.0381, 0.8362, 0.4834], ["O", 0.0878, 0.2864, 0.1952], ["O", 0.7678, 0.8054, 0.8913], ["Ta", 0.8049, 0.1059, 0.6377], ["O", 0.1274, 0.9614, 0.6467], ["Ga", 0.5407, 0.6558, 0.4438], ["O", 0.8933, 0.2085, 0.3453], ["Ta", 0.2705, 0.9841, 0.7186], ["O", 0.2582, 0.9704, 0.8796], ["O", 0.8279, 0.9037, 0.339], ["Ta", 0.8956, 0.9276, 0.8965], ["O", 0.541, 0.3184, 0.2552], ["O", 0.2335, 0.2481, 0.9555], ["O", 0.7753, 0.4602, 0.6209], ["O", 0.5031, 0.9038, 0.9487], ["Ga", 0.8353, 0.3808, 0.0001], ["O", 0.8733, 0.249, 0.5758], ["O", 0.6507, 0.7103, 0.0463], ["Ga", 0.2001, 0.3309, 0.8231], ["O", 0.8779, 0.7158, 0.6104], ["Ga", 0.9897, 0.1907, 0.8435], ["O", 0.6701, 0.9234, 0.1472], ["O", 0.7455, 0.0762, 0.4826], ["O", 0.4856, 0.4997, 0.4627], ["O", 0.1896, 0.1778, 0.4829], ["O", 0.4723, 0.1373, 0.3977], ["Ga", 0.2019, 0.3335, 0.4677], ["Ga", 0.1579, 0.4593, 0.2216], ["Ga", 0.4877, 0.1647, 0.23], ["Ga", 0.8185, 0.3056, 0.4407], ["O", 0.0923, 0.6493, 0.9609], ["Ga", 0.3483, 0.1358, 0.5052], ["O", 0.3886, 0.3078, 0.4996], ["O", 0.1614, 0.0603, 0.1156], ["O", 0.8651, 0.1244, 0.136], ["O", 0.5886, 0.7139, 0.2951], ["O", 0.8037, 0.5178, 0.934], ["Ta", 0.0682, 0.6979, 0.1059], ["Ga", 0.3879, 0.885, 0.3947], ["O", 0.3373, 0.5255, 0.9203], ["O", 0.3676, 0.8661, 0.679], ["Ga", 0.72, 0.6451, 0.9206], ["O", 0.3509, 0.372, 0.7645], ["O", 0.1298, 0.4776, 0.7992]]}, "notes_on_the_results": {"known_limit": "Against 12 measured cases on GaN and SiC, ten of this method's conduction edges were within about 0.8 eV, as often high as low. MgO's was about 3 eV too low, and that of an oxide of Al and Ti 1.5 eV too high. So a change in the barrier for electrons between insulators was no better than predicting none. "}, "run_times": ["r²SCAN and HSE06 on the channel's crystal in our DFT code (4 atoms): 11 s on 16 vCPUs (Intel Xeon).", "melt, quench and vibrations of the glass with PET-MAD, 6 runs (112 atoms): 1,640 to 2,777 s each on 4 vCPUs (AMD EPYC).", "r²SCAN relaxation of the glass in our DFT code, 6 runs (112 atoms): 153 to 510 s each on 16 vCPUs (AMD EPYC, Intel Xeon).", "levels of the glass in our DFT code, once with HSE06 and twice with dielectric-dependent PBE0, 6 runs (112 atoms): 334 to 880 s each on 16 vCPUs (AMD EPYC, Intel Xeon).", "melt and quench of the insulator on the channel with PET-MAD, 10 runs (289 atoms): 1,078 to 2,201 s each on 16 vCPUs (AMD EPYC).", "r²SCAN relaxation of the stack in our DFT code, 10 runs (379 atoms): 323 to 962 s each on 16 vCPUs (AMD EPYC, Intel Xeon)."]}